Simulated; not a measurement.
{"formula": "Sr3Ta6Si4O26", "space_group": "P-62m", "property": "point defect", "of": {"defect": "Si on Ta's site"}, "method": {"name": "r²SCAN supercell at one k-point, searched from several starting structures in PBEsol, relaxed in VASP, given its energies by single points in our DFT code, corrected for its size, and set against HSE06's band edges", "program": "VASP 6.6.1 for the supercells' structures, with our DFT code for their energies, our DFT code for the band edges and the permittivity, and pydefect 0.10.1 for the correction", "known_error": "This sort of defect wasn't checked systematically, but donors' levels deeper than 0.1 eV were 0.4 eV from measured ones on average, and anion vacancies' 0.6 eV, and localised holes were up to 0.8 eV too deep; formation energies were 0.5 eV off for Schottky and Frenkel pairs, nearly all in halides, and a like calculation of neutral oxygen vacancies was 0.8 eV off. All those tests but the oxygen vacancies' had VASP's energies for the supercells, and not our DFT code's. The cells weren't relaxed again in our DFT code, which would usually change the energies only slightly. A capture's relaxation and emission peak are more sensitive to that."}, "notes": ["Charges from +1 to −1 were calculated, in a supercell of 117 atoms whose images lie 11.7 Å apart. There, at one mean-value k-point, away from Γ, VASP relaxed nine defect structures with PBEsol, and then, with r²SCAN, the best at each charge that the defect held. A relaxation stops, often at its first step in the second functional, once it is predicted to gain under 4 meV more in the first or 8 meV in the second, and that gain is counted. One that runs out of steps may have up to 50 meV left. The size correction (after Kumagai and Oba) uses a static permittivity of 30 to 71 by axis.", "Each charge's spin was chosen at a k-point that splits degenerate levels, and in PBEsol unless another came close there, so a higher one may be the true one. Only the nearest neighbours are listed, so longer bonds may be left out. In such a compound of Ta, HSE06's gap may be too wide as well as too narrow, and the levels' depths err with it. The edges' error also passes into the formation energies of charged states, and of those with a shallow or localised carrier.", "The remaining notes are on the crystal's structure and ground state.", "In a wide-gap oxide of Ti, V, Nb, Ta, Mo or W, the gap in r²SCAN is typically 0 to 15% below the measured edge of absorption, by our tests."], "caution": "Some of these results are doubtful; see the notes after them.", "structure": {"cell": {"a": 8.932, "c": 7.633}, "sites": [["Sr", "3f", 0.3993, 0, 0], ["Ta", "6i", 0.7616, 0, 0.255], ["Si", "4h", "1/3", "2/3", 0.2891], ["O", "2d", "1/3", "2/3", 0.5], ["O", "3f", 0.7848, 0, 0], ["O", "3g", 0.713, 0, 0.5], ["O", "6i", 0.187, 0, 0.2713], ["O", "12l", 0.1774, 0.6868, 0.2061]], "relaxed_in": "r²SCAN", "starting_structure": "a measured one from the Crystallography Open Database"}, "values": {"host_band_gap_eV": 4.71, "stable_charges": [0, -1], "further_charges_may_be_stable": true, "transition_levels": [{"charges": "0/-1", "above_valence_band_eV": 1.64, "below_conduction_band_eV": 3.07, "kind": "hole localised at the defect"}], "formation_energy_with_fermi_level_at_valence_band_top_eV": {"0": 2.12, "-1": 3.76}, "formation_energy_with_fermi_level_in_mid_gap_eV": 1.4, "growth_for_these_energies": {"favours_the_defect": "most", "chemical_potentials_from_elements_at_0_K_eV": {"Si": -6.86, "Ta": -8.44}, "in_equilibrium_with": ["O₂ gas at 1000 K and 1 bar", "solid SiO₂ from the Materials Project", "solid SrTa₂O₆ from the Materials Project", "solid SrSiO₃ from the Materials Project"]}, "opposite_growth": {"chemical_potentials_from_elements_at_0_K_eV": {"Si": -0.79, "Ta": -0.6}, "in_equilibrium_with": ["solid SiO₂ from the Materials Project", "solid SrTa₂O₆ from the Materials Project", "solid Ta₅Si₃ from the Materials Project", "solid SrTa₄O₁₁ from the Materials Project"], "adds_to_formation_energy_eV": 1.77}, "unpaired_electrons": {"0": 1, "-1": 0}, "capture_of_a_carrier": {"charge_before": 0, "captures": "electron", "zero_phonon_line_eV": 3.07, "relaxation_energy_eV": 1.65, "mean_phonon_energy_meV": 61, "huang_rhys_factor": 27.1, "classical_barrier_to_nonradiative_capture_eV": 0.3, "emission_peak_if_radiative_eV": 1.42, "emission_width_at_300_K_eV": 0.82}}, "ground_state": {"method": "r²SCAN", "program": "our DFT code", "energy_above_hull_meV_per_atom": 5, "magnetic_order": "none"}, "notes_on_the_results": {"notes": ["Aligned by the mean electrostatic potential, HSE06's valence-band top lies 0.74 eV below r²SCAN's, and its conduction-band bottom 0.26 eV above r²SCAN's, whose gap is 3.70 eV with the supercell's settings. These values leave out spin–orbit coupling, which narrows the ground state's gap by 0.04 eV. Unless it is said below, a deep level stays put while those edges move, so its depth changes by that edge's shift.", "The formation energies and levels are from single points in our DFT code with r²SCAN, at the same k-point, on the structures that VASP relaxed: the perfect cell's and the defect's at charges of +1, 0 and −1, and also as the trapped hole distorts it. The elements' energies are our DFT code's too, as the chemical potentials are. The structures, the spins, the orbitals that decide which states count and the relaxation that follows a capture are VASP's. So are r²SCAN's own gap and band edges above, and the energy by which the perfect crystal traps a carrier, which therefore compares only roughly with the energies here.", "At the level (0/−1) the hole is localised on a single O (one with 1 Si, 2 Sr and 1 Ta neighbours). Its energy is taken from the orbital that it empties, in the distorted cell with that orbital filled, since r²SCAN would spread it out, and moves with the valence-band top from r²SCAN to HSE06.", "At a charge of −1, it has 6 O at 1.77 to 1.83 Å, where Ta had 6 O at 1.92 to 2.04 Å. At a charge of +1, with two unpaired electrons and 77% of the atoms' spin on three O, it has 6 O at 1.70 to 1.83 Å, where Ta had 6 O at 1.92 to 2.04 Å. At a charge of 0 the defect has the localised hole. 78% of its orbital is on one O. The O's bond to Si, of 1.79 Å, hardly changes, its bond to Ta, of 1.93 Å, lengthens by 0.33 Å, and its 2 bonds to Sr, of 3.04 Å, change by between −0.19 and +0.28 Å. The O moves 0.24 Å relative to those neighbours.", "These energies put the crystal 5 meV per atom above its competing phases of other formulas, which is within the functional's error, so it is taken as level with them, which narrows the chemical potentials' range or fixes them.", "At a charge of 0 the defect can capture an electron from the conduction-band bottom, which frees 3.07 eV. The atoms then move, by 4.7 amu^½ Å in mass-weighted distance, and give 1.65 eV to phonons, so the emission peaks at 1.42 eV. Of that relaxation, 0.40 eV is the correction for the cell's size, mostly for the ions' polarisation beyond it. The motion and its forces are only those within the cell. By the forces that set off that motion, the phonons' mean energy is 61 meV, and so the Huang–Rhys factor is 27. That makes the band 0.75 eV wide at half its height in the cold, and 0.82 eV at 300 K. The two states' parabolas cross 0.30 eV up, which is the classical barrier to capture without light. Any error in HSE06's gap passes into these energies. Stiff modes rule the phonons' mean energy, so the Huang–Rhys factor is a lower bound. In our tests in GaN, this method's emission peaks were 0.15 to 0.9 eV too low.", "At a charge of +1, but for the move of the valence-band top to HSE06's, holes are bound hardly more deeply than in the perfect crystal, if at all, and may lie on the host. So that charge isn't counted. By this method a hole also traps itself in the perfect crystal, by 1.05 eV, so no more than the rest of its depth binds it to the defect. Whether a charge more positive than 0 is stable isn't known, since that turns on an energy that this method can't give.", "These numbers aren't settled, and are only for information. With the Fermi level at the valence-band top, the formation energy came out at 1.33 eV at a charge of +1. Counted from the valence-band top, the runs put the level (+1/0) at 0.79 eV.", "O₂ is taken as no richer than at 1000 K and 1 bar, and all else is at 0 K. With the Fermi level less than 0.95 eV below the conduction-band bottom its energy is below zero, so it would form until it had pushed the Fermi level back."]}, "run_times": {"this_property": ["Our DFT code, HSE06 single point (39 atoms, 3×3×3 k-mesh): 2.5 min on 16 vCPUs (AMD EPYC).", "Our DFT code, r²SCAN single point with band energies (39 atoms, 4×4×4 k-mesh, bands at 4 k-points): 16 s on 16 vCPUs (AMD EPYC).", "Our DFT code, r²SCAN DFPT Γ-point phonons, permittivity and Born charges with their ground state (39 atoms, 3×3×3 k-mesh, further k-points of its own for the field's response): 2.7 min on 16 vCPUs (AMD EPYC).", "pydefect, finite-size charge corrections, 19 runs: 3 to 5 s each on 4 vCPUs (AMD EPYC), summing to 65 s.", "Our DFT code, r²SCAN single point, 5 runs (117 atoms, 1 k-point): from 49 s (charged cell) to 2.4 min on 4 vCPUs (Intel Xeon), summing to 9.7 min.", "Our DFT code, r²SCAN single point with band energies (39 atoms, 4×4×4 k-mesh, bands at 13 k-points): 69 s on 4 vCPUs (Intel Xeon).", "Its runs, timed or not, include those on the perfect crystal, and any on an element, but not those behind its hull of competing phases."]}}